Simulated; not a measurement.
{"formula": "CaRh4Sn6", "space_group": "I-42m", "property": "relaxed structure and formation energy", "method": {"name": "r²SCAN", "program": "dft", "known_error": "On alloys and other crystals with few anions or none in our tests, it missed measured formation enthalpies by 0.05 eV per atom and volumes by 1.5% on average. Its competing phases and elements may have used any of our builds. Put on one zero, their energies agreed within 0.13 meV per atom in nine of ten, but about one magnetic run in fifty ended in another state."}, "notes": ["A learned potential took the relaxation's first steps, and DFT finished it. No distortion of lower symmetry was looked for, except any that an order of spins or orbitals brings, so the crystal may be unstable against one.", "The values with spin–orbit coupling rest on a further run, with no atom moved. All the others leave it out.", "The hull is built from a list of measured and predicted phases of these elements, in the same method. Most of those were relaxed by a learned potential and then loosely by DFT, which in a few left the potential's cell as it was.", "In our tests the cohesive energies of 22 transition metals missed by 0.4 eV per atom on average, and a compound carries its elements' errors in proportion.", "The states at the Fermi level are averaged over about 0.1 eV.", "A label such as Sn1 counts that element's sites, in the structure's order.", "The formation energy is relative to fcc Ca, fcc Rh and grey Sn.", "Our list of phases has no other structure of this formula, so none was compared.", "r²SCAN puts grey tin, the reference for Sn, about 0.1 eV per atom too far below white tin, the metal (against the real difference in Mehl et al., arXiv:2010.07168). So a metal's formation energy can be about 0.1 eV too high for each Sn atom, as our fit to measured intermetallics also finds, with a wide scatter. That changes its energy above the hull only where elemental Sn is a competing phase."], "structure": {"cell": {"a": 6.945, "c": 9.674}, "sites": [["Ca", "2a", 0, 0, 0], ["Rh", "8i", 0.1801, 0.1801, 0.4206], ["Sn", "4c", 0, 0.5, 0], ["Sn", "8i", 0.1687, 0.1687, 0.7023]], "relaxed_in": "r²SCAN", "before_relaxation": {"source": "a calculated one, made by putting other elements into a structure from the Materials Project or the Crystallography Open Database and relaxing it with the learned potential PET-OMat", "space_group": "I-42m", "cell": {"a": 6.997, "c": 9.767}, "sites": [["Ca", "2a", 0, 0, 0], ["Rh", "8i", 0.1807, 0.1807, 0.4229], ["Sn", "4c", 0, 0.5, 0], ["Sn", "8i", 0.1694, 0.1694, 0.7042]]}}, "values": {"formation_energy_eV_per_atom": -0.597, "energy_above_hull_meV_per_atom": 0, "cohesive_energy_eV_per_atom": 4.54, "band_gap_eV": 0.0, "states_at_fermi_level_per_eV_per_atom": 0.26, "unenhanced_sommerfeld_coefficient_mJ_per_K2_per_mol_of_atoms": 0.61, "density_g_per_cm3": 8.28, "volume_Å3_per_atom": 21.21, "magnetic_order": "none", "formation_energy_with_spin_orbit_eV_per_atom": -0.594, "band_gap_with_spin_orbit_eV": 0.0, "states_at_fermi_level_with_spin_orbit_per_eV_per_atom": 0.26, "dimensions_of_bonding": 3, "is_polar": false, "nearest_neighbours_Å": {"Rh–Sn": 2.58, "Ca–Rh": 3.23}, "neighbours": {"Ca": "4 Rh at 3.23 Å and 12 Sn (4 at 3.32, 4 at 3.47 and 4 at 3.80 Å)", "Rh": "6 Sn at 2.58 to 2.73 Å, 2 Rh at 2.93 Å and 1 Ca at 3.23 Å", "Sn1": "4 Rh at 2.66 Å, 4 Sn at 3.24 Å and 2 Ca at 3.47 Å", "Sn2": "4 Rh (1 at 2.58, 2 at 2.70 and 1 at 2.73 Å), 3 Sn (2 at 3.24 and 1 at 3.31 Å) and 2 Ca at 3.32 and 3.80 Å [6 more Sn at 3.77 to 3.87 Å]"}, "lowest_mixture_of_other_formulas": [{"formula": "CaRh2Sn4", "space_group": "Pnma", "share_of_atoms": 0.636, "formation_energy_eV_per_atom": -0.581, "structure_is_from": "Alexandria"}, {"formula": "RhSn", "space_group": "Pnma", "share_of_atoms": 0.364, "formation_energy_eV_per_atom": -0.488, "structure_is_by_analogy": true}], "energy_above_that_mixture_meV_per_atom": -50}, "notes_on_the_results": {"notes": ["The RhSn in the mixture lies 27 meV per atom below a measured form, which is in space group P2_13 (COD 1538742).", "The relaxed crystal is itself among the listed phases, one from OQMD.", "No lower state came from starting with parallel spins."]}, "run_times": {"relaxation_and_ground_state": ["The learned potential PET-MAD, first guess at the structure, which DFT may not use (11 atoms): 12 s on 4 vCPUs (AMD EPYC).", "r²SCAN single point, 5 runs (11 atoms): from 11 s (5×5×5 k-mesh, light settings) to 26 s (7×7×7 k-mesh) on 4 vCPUs (AMD EPYC), summing to 98 s.", "r²SCAN relaxation (11 atoms, 192 k-points, 5 steps): 13 s on 16 vCPUs (AMD EPYC).", "r²SCAN single point with band energies (11 atoms, 192 k-points, bands at 106 k-points): 19 s on 16 vCPUs (AMD EPYC).", "r²SCAN single point with density of states (11 atoms, 75 k-points, 600-point k-mesh for the density of states): 19 s on 4 vCPUs (AMD EPYC).", "r²SCAN+SOC single point with density of states (11 atoms, 75 k-points, 600-point k-mesh for the density of states): 29 s on 16 vCPUs (AMD EPYC).", "Together these used 25 vCPU-minutes."]}}